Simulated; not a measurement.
{"formula": "Cs3Nd2SmS6", "space_group": "C2/m", "property": "Bader charges", "method": {"name": "r²SCAN+rVV10, with Bader's analysis of the density", "program": "our DFT code", "known_error": "In our tests on ten compounds of lanthanides with 4f in the core, our DFT code's charge on the lanthanide was 0.03 to 0.08 e higher than VASP's, and no other element's differed by more."}, "notes": ["A Bader charge is not an oxidation state: in a salt it's usually smaller, and in an alloy it also counts how the atoms share the space.", "Our own script averages the atoms' charges, and gives any maximum of the density on a bond between two like atoms of a non-metal or metalloid to those atoms.", "The remaining notes are on the crystal's structure and ground state.", "Nd and Sm are calculated as trivalent, with their 4f electrons held in the core, so those moments and levels are left out. Their PAW files are pslibrary's, regenerated with an added f projector that was set by agreement with VASP.", "Sm's empty 4f level may really lie below the conduction band, and narrow the gap.", "The gap in r²SCAN+rVV10 is usually too narrow, unless a real 4f level lies inside it."], "values": {"mean_charges_e": {"Cs": 0.79, "Nd": 1.97, "Sm": 1.96, "S": -1.38}, "mean_basin_volumes_Å3": {"Cs": 36.3, "Nd": 19.4, "Sm": 18.2, "S": 33.5}}, "structure": {"cell": {"a": 7.251, "b": 12.559, "c": 8.409, "beta": 106.71}, "sites": [["Cs", "2a", 0, 0, 0], ["Cs", "4g", 0, 0.3327, 0], ["Nd", "4h", 0, 0.1667, 0.5], ["Sm", "2d", 0, 0.5, 0.5], ["S", "4i", 0.2329, 0, 0.688], ["S", "8j", 0.2276, 0.3351, 0.6879]], "relaxed_in": "r²SCAN+rVV10", "starting_structure": "a calculated one from the Alexandria database"}, "ground_state": {"method": "r²SCAN+rVV10", "program": "our DFT code", "energy_above_hull_meV_per_atom": 2, "magnetic_order_without_4f_moments": "none"}, "run_times": {"this_property": ["Our DFT code, r²SCAN+rVV10 single point with Bader charges (12 atoms, 100 k-points): 18 s on 16 vCPUs (Intel Xeon)."]}}